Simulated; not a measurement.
{"formula": "Cu2HgIn2S5", "space_group": "Cm", "property": "point defect", "of": {"defect": "In on Hg's site"}, "method": {"name": "r²SCAN supercell at one k-point, searched from several starting structures in PBEsol, corrected for its size, and set against HSE06's band edges", "program": "VASP 6.6.1, with our DFT code for the band edges and the permittivity, and pydefect 0.10.1 for the correction", "known_error": "This sort of defect wasn't checked systematically, but donors' levels deeper than 0.1 eV were 0.4 eV from measured ones on average, and anion vacancies' 0.6 eV; formation energies were 0.5 eV off for Schottky and Frenkel pairs, nearly all in halides, and a like calculation of neutral oxygen vacancies was 0.8 eV off; those tests had no host whose gap r²SCAN closes."}, "notes": ["Charges from +1 to −1 were calculated, in a supercell of 50 atoms whose images lie 9.7 Å apart. There, at one mean-value k-point, away from Γ, VASP relaxed eleven defect structures with PBEsol, and then, with r²SCAN, the best at each charge that the defect held. A relaxation stops, often at its first step in the second functional, once it is predicted to gain under 4 meV more in the first or 8 meV in the second, and that gain is counted. One that runs out of steps may have up to 50 meV left. The size correction (after Kumagai and Oba) uses a static permittivity of 13.9 to 15.8 by axis, from our DFT code's perturbation theory with r²SCAN. That functional gives this crystal next to no gap, so the permittivity is a rough one, from a coarse k-mesh that avoids the points of high symmetry.", "The remaining notes are on the crystal's structure and ground state.", "r²SCAN puts Cu's and Ag's filled d levels too high, so such a compound's gap is typically 0.6 to 1.1 eV too narrow, and can close."], "caution": "Some of these results are doubtful; see the notes after them.", "values": {"host_band_gap_eV": 0.74, "stable_charges": [1, 0], "transition_levels": [{"charges": "+1/0", "above_valence_band_eV": 0.74, "below_conduction_band_eV": 0.01, "kind": "shallow donor"}], "formation_energy_with_fermi_level_at_valence_band_top_eV": {"+1": -0.27, "0": 0.47}, "formation_energy_with_fermi_level_in_mid_gap_eV": 0.11, "growth_for_these_energies": {"favours_the_defect": "most", "chemical_potentials_from_elements_at_0_K_eV": {"In": -1.29, "Hg": 0.0}, "in_equilibrium_with": ["the phases into which the crystal would decompose, in its place", "elemental Hg", "solid HgS from the Materials Project", "solid HgIn₂S₄ from the Materials Project"]}, "opposite_growth": {"chemical_potentials_from_elements_at_0_K_eV": {"In": -1.72, "Hg": -0.29}, "in_equilibrium_with": ["the phases into which the crystal would decompose, in its place", "solid HgS from the Materials Project", "solid CuInS₂ from the Materials Project", "solid Cu₂InS₃ from Alexandria"], "adds_to_formation_energy_eV": 0.14}}, "structure": {"cell": {"a": 20.693, "b": 3.966, "c": 5.594, "beta": 105.4}, "sites": [["Cu", "2a", 0, 0, 0], ["Cu", "2a", 0.1904, 0, 0.1943], ["Hg", "2a", 0.4031, 0, 0.4162], ["In", "2a", 0.5949, 0, 0.6054], ["In", "2a", 0.7924, 0, 0.8068], ["S", "2a", 0.0946, 0, 0.3321], ["S", "2a", 0.2857, 0, 0.526], ["S", "2a", 0.4997, 0, 0.7936], ["S", "2a", 0.6939, 0, 0.9818], ["S", "2a", 0.9012, 0, 0.1216]], "relaxed_in": "r²SCAN", "starting_structure": "a calculated one, made by putting other elements into a structure from the Materials Project or the Crystallography Open Database and relaxing it with the learned potential PET-OMat"}, "ground_state": {"method": "r²SCAN", "program": "our DFT code", "energy_above_hull_meV_per_atom": 13, "magnetic_order": "none"}, "notes_on_the_results": {"notes": ["Aligned by the mean electrostatic potential, HSE06's valence-band top lies 0.61 eV below r²SCAN's, and its conduction-band bottom 0.13 eV above r²SCAN's, whose gap is 0.00 eV with the supercell's settings. Since its bands meet or nearly do, r²SCAN's edges needn't be the same states as HSE06's, so whatever rests on them is rough. Spin–orbit coupling is left out, and may narrow that gap by up to a few tenths of an eV. Unless it is said below, a deep level stays put while those edges move, so its depth changes by that edge's shift.", "The level (+1/0) is shallow: no deeper state of its electron was found by a search that began in PBEsol, and a hydrogen-like model with a calculated band mass of 0.094 free-electron masses binds it by under 0.01 eV.", "At a charge of +1, it has 4 S at 2.48 to 2.56 Å, where Hg had 4 S at 2.49 to 2.66 Å.", "These energies put the crystal 13 meV per atom above its competing phases of other formulas, which is within the functional's error, so it is taken as level with them, which narrows the chemical potentials' range or fixes them.", "With the Fermi level at the valence-band top, the formation energy is 2.82 eV at a charge of −1. By these runs that charge is never stable, and in a larger cell the defect may not keep it.", "With the Fermi level less than 0.27 eV above the valence-band top its energy is below zero, so it would form until it had pushed the Fermi level back.", "With so narrow a gap in r²SCAN the bands are far from parabolic, so the band mass is rough, and so is a shallow level's depth. Only the nearest neighbours are listed, so longer bonds may be left out."]}, "run_times": {"this_property": ["Our DFT code, r²SCAN single point (10 atoms, 40 k-points): 10 s on 4 vCPUs (AMD EPYC).", "Our DFT code, HSE06 single point with band energies, 2 runs (10 atoms, 100 k-points): 4.4 min (bands at 1 k-point) and 7.2 min (bands at 5 k-points) on 16 vCPUs (AMD EPYC).", "Our DFT code, HSE06 single point (10 atoms, 100 k-points): 3.1 min on 16 vCPUs (AMD EPYC).", "Our DFT code, r²SCAN single point with band energies (10 atoms, 100 k-points, bands at 4 k-points): 22 s on 4 vCPUs (AMD EPYC).", "Our DFT code, r²SCAN DFPT permittivity and Born charges with their ground state (10 atoms, 48 k-points): 2.5 min on 16 vCPUs (AMD EPYC).", "Our DFT code, r²SCAN DFPT Γ-point phonons with their ground state (10 atoms, 48 k-points): 17 min on 16 vCPUs (AMD EPYC).", "pydefect, finite-size charge corrections, 13 runs: 2 to 3 s each on 4 vCPUs (AMD EPYC), summing to 30 s.", "Its runs, timed or not, include those on the perfect crystal, and any on an element, but not those behind its hull of competing phases."]}}